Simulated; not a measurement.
{"formula": "Sc4C2S", "space_group": "Cmcm", "property": "magnetic moments under pressure", "method": {"name": "r²SCAN, from cells of slightly less and more volume with the shape and atoms relaxed, at 0 K", "program": "dft", "known_error": "In our tests of r²SCAN on three strongly magnetic metals, the net moment's fall with pressure was within 12% of the measured one in two of them, but three times too small in YFe₂, and in 29 crystals whose d ln m/d ln V was 1 or more, another meta-GGA found no magnetic order in half, and typically differed by a factor of two in the rest."}, "caution": "The crystal's structure or ground state is in some doubt; see the notes after the results.", "structure": {"cell": {"a": 3.409, "b": 11.19, "c": 11.389}, "sites": [["Sc", "4a", 0, 0, 0], ["Sc", "4c", 0, 0.4351, 0.25], ["Sc", "8f", 0, 0.2602, 0.608], ["C", "8f", 0, 0.366, 0.0623], ["S", "4c", 0, 0.1089, 0.25]], "relaxed_in": "r²SCAN", "starting_structure": "a calculated one from the Alexandria database"}, "values": {"log_moment_slope_with_log_volume": 0.29, "hydrostatic_bulk_modulus_GPa": 119}, "ground_state": {"method": "r²SCAN", "program": "dft", "energy_above_hull_meV_per_atom": 52, "magnetic_order": "antiferromagnetic"}, "notes_on_the_results": {"notes": ["With 2% less and more volume (steps of 0.02 in ln V), and the shape and atoms relaxed, in the same magnetic order, the pressure changes by +2.49 and −2.29 GPa, which is a bulk modulus of 119 GPa. Each 1% of volume changes a by 0.29%, b by 0.33% and c by 0.38%.", "The integral of the spin density's size, which is 0.12 μB per atom, changes by −0.59% when squeezed and by +0.56% when stretched, so d ln m/d ln V is 0.29.", "The remaining notes are on the crystal's structure and ground state.", "Only some starts reach its moments, and DFT often gives such a metal moments that the real one lacks, so this one's may not be real."]}, "run_times": {"this_property": ["r²SCAN relaxation in a fixed cell, 6 runs (28 atoms, 240 k-points, spin-polarised): from 67 s (2 steps) to 2.4 min (4 steps) on 16 vCPUs (Intel Xeon), summing to 10 min."]}}